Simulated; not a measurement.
{"formula": "La8Sc2In", "space_group": "C2/m", "property": "magnetic ground state among collinear orders", "method": {"name": "r²SCAN", "program": "dft", "known_error": "On metals with no moment on V to Ni or in an f shell in our tests, it told rightly whether a magnet has a net moment or is an antiferromagnet in 4 of 7, gave moments to 7 of 18 that have no magnetic order, and made weak magnets' moments several times too large. Its competing phases and elements may have used any of our builds. Put on one zero, their energies agreed within 0.13 meV per atom in nine of ten, but about one magnetic run in fifty ended in another state."}, "notes": ["The moments are spins alone, and a site's is that within a sphere whose radius is about 0.4 of its atom's shortest bond.", "A label such as La1 counts that element's sites, in the structure's order."], "caution": "Some of these results are doubtful; see the notes after them.", "values": {"magnetic_order": "antiferromagnetic", "kind_of_order_is_decided_in_this_method": true, "net_moment_μB_per_formula_unit": 0.0, "site_moments_μB": {"La1": [0.08, -0.08], "La3": [0.06, -0.06], "La4": [0.05, -0.05]}, "list_of_orders": [{"order": "the ground state's order (spins opposed in half of the Sc–Sc pairs at 3.48 Å, half at 6.44 Å and none at 8.12 Å)", "energy_meV_per_magnetic_atom": -7.0}, {"order": "spins opposed in all of the Sc–Sc pairs at 3.48 Å, none at 6.44 Å and none at 8.12 Å", "energy_meV_per_magnetic_atom": -3.9}, {"order": "spins opposed in none of the Sc–Sc pairs at 3.48 Å, all at 6.44 Å and none at 8.12 Å (0.5 μB on Sc)", "energy_meV_per_magnetic_atom": -3.0}, {"order": "parallel spins (0.4 μB on Sc)", "energy_meV_per_magnetic_atom": 0}]}, "structure": {"cell": {"a": 18.505, "b": 5.058, "c": 8.182, "beta": 105.82}, "sites": [["La", "4i", 0.0949, 0, 0.4469], ["La", "4i", 0.1783, 0, 0.9088], ["La", "4i", 0.3607, 0, 0.8129], ["La", "4i", 0.4517, 0, 0.2674], ["Sc", "4i", 0.2719, 0, 0.3719], ["In", "2a", 0, 0, 0]], "relaxed_in": "r²SCAN", "starting_structure": "a calculated one from the Alexandria database"}, "ground_state": {"method": "r²SCAN", "program": "dft", "energy_above_hull_meV_per_atom": 55}, "notes_on_the_results": {"notes": ["By their coarse meshes of k-points, the list's energies can be several meV off.", "Spins are opposed in half of the La1–La3 pairs at 3.54 Å and in none of the La3–La4 pairs at 3.64 Å. DFT often gives a metal weak moments that the real one lacks, so this one's may not be real.", "This is the lowest state found from 11 collinear starts. The list's distances and energies, per magnetic atom, are from rougher runs with fewer k-points, on the structure relaxed from parallel spins. With the two compared states relaxed and with the full k-points, this state lies 9.9 meV per magnetic atom below parallel spins. The list leaves out further states, from +1.2 up. The atoms that count as magnetic here are 3/4 of the La.", "In its magnetic order, a distortion shifts atoms by up to 0.01 Å, which is averaged out in the structure that is given."]}}